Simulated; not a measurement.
{"formula": "LaS2", "space_group": "P2_1/c", "property": "Seebeck coefficient against doping and temperature", "of": {"carriers": "electrons"}, "method": {"name": "Boltzmann equation at a constant relaxation time, on HSE06's bands with spin–orbit coupling, as our own script fitted them to its levels and r²SCAN's", "program": "The DFT code and BoltzTraP2 26.3.1", "known_error": "In our tests on 16 doped crystals with gaps under 1 eV in r²SCAN, it missed 66 measured coefficients by 20 μV/K in the median, and nine in ten by under 70. Our checks add no k-points between the lines that a note describes, so a value can occasionally be off by several times what they show, above all where many bands cross near an edge, as in a supercell."}, "notes": ["Each mass is that of one parabolic band with as many electrons and the same conductivity or Seebeck coefficient.", "The values without an axis are for grains of all orientations side by side. In so low a symmetry the axes are the conductivity's principal ones, which are found anew at each doping and temperature.", "While one sign of carrier conducts, the coefficient depends on how the relaxation time changes with energy, and not on its length. The second set of values has scattering in proportion to the density of states, which in doped crystals missed measurements by more, nearly always falling short, and sometimes had the wrong sign.", "The highest power factor is sought among the dopings of 10¹⁷ to 10²¹ per cm³ that give the coefficient the carriers' own sign, and leave the Fermi level within 0.5 eV of the gap.", "Doping only moves the Fermi level in the static crystal's bands, which is crude at 10²¹ per cm³. Phonon drag and polarons are left out, and whether the crystal can be so doped or so heated isn't calculated."], "values": {"net_doping_per_cm3": [1e+18, 1e+19, 1e+20, 1e+21], "seebeck_coefficient_microvolt_per_K": {"300 K": [-377, -188, -56, null], "600 K": [-467, -272, -105, null], "900 K": [-519, -324, -144, null]}, "seebeck_coefficient_with_scattering_by_density_of_states_microvolt_per_K": {"300 K": [-334, null, -36, null], "600 K": [-420, -228, -72, null], "900 K": [-471, -276, -103, null]}, "seebeck_coefficient_by_axis_microvolt_per_K": {"best conducting": {"300 K": [-377, -188, -57, null], "600 K": [-466, -272, -106, null], "900 K": [-520, -324, -145, null]}, "second": {"300 K": [-377, -189, -57, null], "600 K": [-468, -273, -106, null], "900 K": [-520, -324, -145, null]}, "third": {"300 K": [-377, -188, -55, null], "600 K": [-466, -271, -104, null], "900 K": [-518, -321, -140, null]}}, "conductivity_over_relaxation_time_1e18_per_ohm_m_s": {"300 K": [0.071, 0.71, 6.8, null], "600 K": [0.069, 0.69, 6.7, null], "900 K": [0.068, 0.67, 6.6, null]}, "conductivity_over_relaxation_time_by_axis_1e18_per_ohm_m_s": {"best conducting": {"300 K": [0.085, 0.84, 8.0, null], "600 K": [0.083, 0.82, 8.0, null], "900 K": [0.081, 0.81, 7.8, null]}, "second": {"300 K": [0.079, 0.79, 7.6, null], "600 K": [0.078, 0.77, 7.5, null], "900 K": [0.076, 0.76, 7.4, null]}, "third": {"300 K": [0.049, 0.49, 4.6, null], "600 K": [0.048, 0.47, 4.5, null], "900 K": [0.046, 0.46, 4.4, null]}}, "undoped_seebeck_coefficient_microvolt_per_K": {"600 K": -154, "900 K": -100}, "undoped_seebeck_coefficient_with_scattering_by_density_of_states_microvolt_per_K": {"600 K": -1008, "900 K": -676}, "undoped_seebeck_coefficient_by_axis_microvolt_per_K": {"best conducting": {"600 K": null, "900 K": null}, "second": {"600 K": null, "900 K": null}, "third": {"600 K": null, "900 K": null}}, "undoped_conductivity_over_relaxation_time_1e18_per_ohm_m_s": {"600 K": 1.7e-05, "900 K": 0.0023}, "undoped_conductivity_over_relaxation_time_by_axis_1e18_per_ohm_m_s": {"best conducting": {"600 K": 2.5e-05, "900 K": 0.0032}, "second": {"600 K": 2e-05, "900 K": 0.0026}, "third": {"600 K": null, "900 K": 0.00096}}, "undoped_carriers_of_each_sign_per_cm3": {"600 K": 150000000000000.0, "900 K": 2e+16}, "fermi_level_above_the_conduction_band_bottom_eV": {"300 K": [-0.05, 0.02, 0.19, null], "600 K": [-0.15, -0.02, 0.17, null], "900 K": [-0.28, -0.09, 0.15, null]}, "conductivity_mass_in_electron_masses": {"300 K": [0.4, 0.4, 0.42, null], "600 K": [0.41, 0.41, 0.42, null], "900 K": [0.42, 0.42, 0.43, null]}, "seebeck_mass_in_electron_masses": {"300 K": [0.4, 0.4, 0.41, null], "600 K": [0.41, 0.41, 0.41, null], "900 K": [0.41, 0.41, 0.41, null]}, "highest_power_factor_over_relaxation_time_1e10_W_per_m_K2_s": {"300 K": 2.7, "600 K": 7.6, "900 K": 14}, "doping_at_that_power_factor_per_cm3": {"300 K": 2e+19, "600 K": 6e+19, "900 K": 1e+20}, "seebeck_coefficient_at_that_power_factor_microvolt_per_K": {"300 K": -134, "600 K": -133, "900 K": -136}, "gap_of_these_bands_eV": 1.33}, "structure": {"cell": {"a": 8.215, "b": 4.15, "c": 8.227, "beta": 90.09}, "sites": [["La", "4e", 0.2232, 0.2081, 0.3695], ["S", "4e", 0.1347, 0.7351, 0.1261], ["S", "4e", 0.4973, 0.65, 0.3954]], "relaxed_in": "r²SCAN", "starting_structure": "a calculated one from the Materials Project"}, "ground_state": {"method": "r²SCAN", "program": "dft", "energy_above_hull_meV_per_atom": 0, "magnetic_order": "none"}, "notes_on_the_results": {"notes": ["The bands are r²SCAN's, corrected by a fit to HSE06's own levels at 55 k-points. Near the edges the fit misses a point that is left out of it by about 2 meV, on average.", "The bands have a gap of 1.33 eV, against a gap of 0.93 eV in r²SCAN with spin–orbit coupling. HSE06 places f bands only roughly, so these results would be unreliable if the narrow f bands of La lay near a band edge, which this calculation doesn't tell.", "Within 0.3 eV of their bottom, the conduction bands have minima at Γ (one valley).", "The sums count the calculated bands' states within 1.2 eV of the band edges, with BoltzTraP2's limit on the Fermi function's argument (fd._FD_XMAX) set to 60. For the second set, our script finds the mean squared velocity at each energy in bins of 0.005 meV, on up to eight randomly shifted k-meshes.", "BoltzTraP2 interpolated the bands from 1,196 k-points that symmetry leaves distinct, and misses further points near the edges by about 2 meV. The crystal's lattice planes lie up to 8.2 Å apart, so each k-point near a band edge was put on a line of 12 across the zone, at right angles to those planes. As a check, the sums were repeated with lines of half as many, and with a Fourier series that is smoother from one line to the next, each time with other random shifts. That changes the given tables of Seebeck coefficients and conductivities by 5% or less, with a coefficient's size taken as at least 86 μV/K and at most 500. Any that it changes by over 5%, or doesn't give, is null, as is an axis's coefficient wherever its conductivity is. So is any mass or power factor that rests on one, or itself changes by over 10%, or whose best doping isn't settled.", "The undoped values hang on the gap, and the coefficient above all on the assumption that electrons and holes have the same relaxation time. At 600 and 900 K they hold only for a perfect crystal, since a real one's defects can outnumber so few carriers. At 300 K so few carriers cross the gap that they aren't given.", "A Seebeck coefficient is also null where the Fermi level would lie over 0.5 eV beyond the gap, which wasn't calculated.", "The remaining notes are on the crystal's structure and ground state.", "At its size, the gap in r²SCAN is typically 20 to 40% too narrow, by our tests, and can be under half the real one."]}, "run_times": {"this_property": ["r²SCAN+SOC single point with band energies, 11 runs (12 atoms, 72 k-points): from 15 s (bands at 8 k-points) to 3.9 min (bands at 147 k-points) on 16 vCPUs, summing to 16 min.", "Gaussian-process model of a hybrid's correction to the bands, 3 runs: 1 s each on 4 vCPUs (Intel Xeon), summing to 3 s.", "HSE06+SOC single point with band energies, 2 runs (12 atoms, 12 k-points, light settings): 3.3 min (bands at 20 k-points) and 3.6 min (bands at 27 k-points) on 16 vCPUs (AMD EPYC).", "BoltzTraP2, band interpolation and Boltzmann transport, 3 runs (12 atoms, 5 bands): from 11 s (998 irreducible k-points) to 14 s (1,196 irreducible k-points) on 4 vCPUs (AMD EPYC), summing to 37 s.", "BoltzTraP2, band interpolation and search for valleys (12 atoms, 5 bands, 466 irreducible k-points): 5 s on 4 vCPUs (AMD EPYC).", "Together these used 6.0 vCPU-hours."]}}